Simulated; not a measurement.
{"material": "amorphous Ca₆₈Ti₂₀La₁₂", "nominal_atomic_percent": {"Ca": 68.0, "La": 12.0, "Ti": 20.0}, "how_its_cells_were_made": "The learned potential PET-MAD-S 1.6 cooled 6 melts of about 100 atoms (starting temperature 1600 to 1900 K) at 17 to 21 K/ps, with its pressure corrected to DFT's, to 45% of their starting temperature, and then to 300 K in a few ps. VASP, in r²SCAN at one k-point, without spin, then relaxed each glass's atoms and volume at 0 K. So fast a quench leaves more disorder than a real glass has, and the composition may really crystallise or unmix.", "caution": "Some of these results are doubtful; see the notes after them.", "cell": "Number 5 of 5. One cell's values scatter about the glass's.", "atoms_in_the_cell": {"Ca": 68, "La": 12, "Ti": 20}, "structure": {"method": "A learned potential's quench, relaxed in r²SCAN by VASP.", "cubic_cell_side_angstrom": 15.543, "positions_angstrom": {"Ca": [[4.64, 1.22, 12.95], [14.08, 0.65, 13.05], [13.32, 6.25, 12.92], [1.39, 6.96, 13.89], [3.77, 14.09, 4.1], [10.72, 11.58, 5.62], [1.07, 3.64, 8.0], [0.19, 6.67, 10.04], [2.85, 7.36, 2.17], [6.93, 0.99, 9.64], [2.63, 12.72, 0.48], [8.92, 1.78, 1.64], [11.81, 15.25, 0.31], [7.9, 10.91, 8.45], [8.45, 0.25, 13.84], [8.48, 13.65, 2.19], [4.02, 9.4, 14.83], [4.31, 10.17, 7.27], [13.49, 9.64, 11.07], [9.36, 14.72, 7.39], [14.66, 13.04, 14.82], [7.99, 4.05, 11.23], [5.46, 10.94, 2.19], [8.66, 10.64, 15.16], [13.57, 3.3, 10.75], [15.35, 13.55, 3.04], [6.98, 4.49, 6.86], [10.15, 3.02, 8.3], [12.4, 9.24, 14.67], [5.76, 13.24, 14.28], [4.01, 1.68, 6.78], [2.01, 0.45, 10.05], [3.37, 4.16, 0.13], [10.83, 6.32, 10.08], [9.06, 7.89, 6.72], [5.41, 0.44, 1.21], [6.93, 7.4, 9.7], [0.76, 7.43, 6.24], [1.56, 0.68, 15.27], [8.76, 9.69, 3.38], [1.57, 3.61, 12.14], [5.04, 6.22, 12.84], [11.71, 15.2, 4.26], [5.74, 7.8, 4.79], [14.55, 1.72, 2.52], [2.62, 1.95, 3.1], [2.08, 10.55, 4.3], [14.15, 12.83, 6.54], [0.58, 10.32, 8.51], [10.85, 0.37, 10.95], [0.14, 9.73, 1.09], [3.75, 6.54, 8.06], [13.15, 0.73, 7.98], [3.05, 4.93, 4.83], [11.56, 12.4, 9.24], [0.33, 0.89, 5.76], [9.15, 6.92, 13.66], [11.86, 11.62, 1.87], [4.5, 3.72, 10.02], [6.2, 3.94, 3.06], [3.23, 8.91, 10.78], [9.89, 9.71, 11.32], [6.94, 3.62, 14.73], [12.55, 8.67, 7.53], [11.35, 12.74, 13.08], [6.84, 12.24, 5.32], [7.83, 13.22, 11.13], [0.88, 10.64, 12.84]], "La": [[5.21, 13.87, 8.03], [14.85, 3.77, 15.0], [7.03, 0.63, 5.01], [14.92, 13.43, 10.6], [2.23, 13.44, 7.39], [6.37, 10.0, 12.25], [10.78, 3.33, 13.52], [9.67, 2.78, 4.77], [6.79, 7.18, 0.99], [13.25, 4.84, 7.62], [11.97, 3.2, 0.8], [13.85, 9.81, 4.27]], "Ti": [[3.81, 11.71, 12.39], [0.73, 4.75, 2.1], [11.78, 6.07, 0.3], [10.79, 5.38, 5.68], [15.27, 7.03, 3.26], [8.79, 6.18, 3.65], [11.17, 7.58, 4.16], [9.22, 5.08, 0.96], [4.44, 14.02, 11.15], [2.34, 12.54, 10.42], [12.76, 3.5, 4.87], [15.34, 4.48, 4.66], [14.66, 6.56, 0.63], [2.2, 13.89, 12.72], [13.63, 5.08, 2.65], [10.09, 7.51, 1.63], [13.33, 6.22, 5.1], [10.98, 5.03, 2.97], [12.89, 7.83, 2.03], [4.95, 11.64, 10.02]]}}, "density": {"method": "The volume that VASP's r²SCAN gave after the learned potential's quench.", "known_error": "Against 31 measured amorphous metals it was 3% high on average, and its root-mean-square error in a change was 9%.", "g_per_cm3": 2.37}, "resistivity": {"method": "Calculated by the Kubo–Greenwood formula, in r²SCAN without spin, by our plane-wave PAW DFT code, at 500 eV on a shifted 3×3×3 mesh. The formula's delta function is broadened to a half-width of 0.1 eV at 1/e of its height. The conductivity is averaged over the axes. The structure is VASP's relaxed one, with no thermal motion, so the temperature enters only by the Fermi function. Spin–orbit coupling, localisation beyond the cell, and a real sample's impurities, voids and surfaces are left out.", "known_error": "It narrowly missed our bar on 93 measured amorphous metals with under 40% of Mn, Fe and Co. It was about 10% low on average, and the root-mean-square error of the logarithm was 26% (32% among films), against 53% for one constant. By a split made afterwards, the 71 that are based on transition metals give 21% against 28%, with 83% of clearly different pairs in the right order, where our bar is 85%. All ten that measure over 300 µΩ cm came out at 0.4 to 0.7 of that. Only one of the 93 held nitrogen, and none was a boride or phosphide of an early transition metal.", "cautions": ["Some of these results are doubtful; see the notes after them."], "at_300_k_microohm_cm": 162.0, "at_other_broadenings_microohm_cm": {"0.05 eV": 174.0, "0.2 eV": 159.0, "0.4 eV": 171.0}, "notes_on_the_results": {"cautions": ["In this cell, the program found no broadening at which the conductivity is level at 300 K.", "Among the checked alloys that were calculated at 100 to 200 µΩ cm, one constant did as well as this method (22%), so a small difference from another such alloy may not be real."]}}, "density_of_states": {"method": "Our sums over the same levels, in r²SCAN without spin, by our plane-wave PAW DFT code, each broadened by exp(−x²/s²) with s = 0.15 eV, and counting both spins.", "known_error": "It wasn't checked against measurements. A measured Sommerfeld coefficient is larger than the bare one, by the electrons' coupling to vibrations and spins.", "at_the_fermi_level_per_ev_and_atom": 1.2}, "notes_on_the_results": {"caution": ["Some or all of this alloy's cells have partly unmixed, into domains about as wide as a cell. So the values can depend on the cell's size, and needn't be a uniform glass's."]}, "run_times": ["r²SCAN ground state and Kubo–Greenwood sums in our DFT code (100 atoms): 460 s on 60 vCPUs (Intel Xeon)."]}